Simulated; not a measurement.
{"material": "amorphous SiO₂/largely crystalline HfO₂ with an oxide layer of 75% Ti and 25% Eu", "family": "dipole layers between amorphous silica and largely crystalline hafnia", "design": {"dopant": "Eu", "codopant": "Ti", "share": 75}, "added_cations_1e14_per_cm2": {"Eu": 1.81, "Ti": 5.44}, "method": "Learned potentials made this structure. NEP89 quenched the two films, and PET-MAD relaxed them, and then, with every mass set to 25 u, melted the middle of the stack at 5000 K, held it at 3200 K for 4.5 ps, cooled it to 1400 K in 9 ps and then to 100 K, and relaxed it. r²SCAN in VASP at 420 eV (PAW, Γ point, dipole correction) then relaxed it for up to 12 steps, towards 0.12 eV/Å. Atoms tagged 0 stayed where the potentials put them, and those tagged 2 moved as one body. A threshold shift is the vacuum step of a blank, which is the same stack with a layer of HfO₂, less this stack's. The learned potential is poor for open 4f shells, so it melted Y in place of Eu, and only the DFT relaxation tells the two apart. There Eu is trivalent, with its 4f electrons held in the core, so their levels are left out of the gap. Our DFT code has no PAW file of Eu, Gd or Yb with 4f in the core, so VASP calculated these cells. The undoped ones are our DFT code's.", "check_against_measurements": "This method missed its check: for six elements, differences between mean shifts were 0.32 V off, where 0.25 was allowed and predicting no change gives 0.44. That supports a large change's direction, and not its size. The other quantities are unchecked. No measured shift was compared for Eu. Measured with Ti alone, in other stacks: about +0.25 V for 1 nm of its oxide (Maeng et al., Applied Physics Letters 96, 082905, 2010).", "limits": "There is no silicon channel, gate metal or fixed charge, and the layer was put at the interface by hand. The potentials have no explicit long-range electrostatics. PET-MAD's energies favour large dipoles more than r²SCAN's do, so it probably exaggerates differences between layers. The slab's free faces can set its gap. The melt's height is fixed by an assumed volume for each oxide, which the added thickness mostly repeats.", "note": "This is one small glass. Its step scatters from glass to glass by 0.6 to 1.2 V, depending on the layer, so only the mean of many is a prediction. A state's shares are of its weight inside VASP's PAW spheres, and another division would give other shares.", "zero_of_the_shifts": "The blank only adds HfO₂ to HfO₂, which should shift nothing, yet its vacuum step lies 0.26 ± 0.05 V from that of the stack with no layer, for an unknown cause. So the zero of these shifts is unsure by about that much, and those from the blank were mostly more negative than the measured ones. This layer's mean shift is negative from the blank and positive from the stack with no layer, so the calculation doesn't show which way it moves a threshold.", "threshold_shift_of_all_cells_V": {"mean": -0.197, "standard_error": 0.057, "cells": 125, "mean_from_the_stack_with_no_layer": 0.061}, "r2SCAN": {"vacuum_step_hafnia_less_silica_eV": -1.649, "slab_gap_eV": 3.325, "highest_filled_state_shares": {"O": 0.8, "Si": 0.0, "Hf": 0.0, "Ti": 0.03, "Eu": 0.17}, "lowest_empty_state_shares": {"O": 0.06, "Si": 0.0, "Hf": 0.02, "Ti": 0.91, "Eu": 0.0}, "threshold_shift_V": 0.009, "largest_force_left_eV_per_angstrom": 0.115, "dopants": {"Eu": {"effective_coordination_number": 4.78, "oxygen_bond_angstrom": 2.305, "share_of_its_oxygens_on_Si": 0.27, "share_of_its_oxygens_on_Hf": 0.36}, "Ti": {"effective_coordination_number": 4.11, "oxygen_bond_angstrom": 1.857, "share_of_its_oxygens_on_Si": 0.52, "share_of_its_oxygens_on_Hf": 0.3}}, "Si_O_Si_bridges": 41, "oxygens_on_one_Si": 14, "O_O_bonds": 0}, "HSE06_on_that_structure": {"slab_gap_eV": 4.504}, "structure_from_the_learned_potentials": {"cell_angstrom": [10.5, 10.5, 29.0], "elements": "O O Si O Si O Si O O O O Si O Si O O Si O O O O O O Si O O O O Si O O O Si Si Si O O Si O O Si O Si O O Si Si O O Si O Si Si O Si Si O O O O O O O O O O O Si O O Si Si O O Hf Hf O O O Hf Hf O O O O Hf Hf O Hf O Hf Hf O O O O O O O Hf Hf O O O O O O O O O Hf Hf O O O Hf Hf O O Hf O Hf O O O O Hf O Hf Hf O Hf Hf O O O O O Hf O Hf O O O Ti O Ti O O O O Ti O O Ti Ti Ti O O O Eu O O O O Eu O", "tags": "00001100111011010101000000110000100001011011001110101111010001100100101011122122111212212221211121221111211112211212122221222111222112221212122111111111111111111111111", "positions_angstrom": [[2.664, 7.051, 7.56], [5.564, 3.476, 8.031], [6.219, 0.589, 7.061], [2.446, 10.055, 8.971], [3.004, 4.57, 13.196], [5.863, 1.002, 10.719], [6.163, 3.412, 6.531], [1.375, 8.033, 5.527], [8.381, 0.809, 10.637], [6.664, 6.081, 10.02], [9.669, 9.394, 11.863], [8.824, 4.387, 7.349], [7.732, 3.519, 15.03], [4.835, 8.526, 15.681], [7.292, 1.156, 8.173], [10.324, 6.969, 12.401], [5.41, 6.345, 6.037], [3.958, 7.11, 9.921], [6.736, 7.254, 5.728], [0.206, 0.144, 9.894], [0.376, 8.959, 7.779], [8.032, 5.595, 8.029], [9.531, 3.603, 8.589], [0.558, 3.048, 8.611], [3.46, 4.846, 8.61], [6.916, 9.828, 6.327], [4.381, 3.833, 13.639], [4.114, 0.143, 12.727], [0.179, 8.973, 6.18], [4.008, 6.889, 5.343], [3.392, 2.081, 8.632], [5.607, 4.732, 5.714], [0.554, 3.147, 11.724], [7.649, 8.38, 6.519], [3.836, 6.4, 8.487], [9.908, 4.815, 6.208], [5.872, 1.86, 6.064], [9.816, 0.406, 11.193], [5.21, 6.528, 7.636], [0.861, 8.183, 10.188], [5.655, 0.497, 12.296], [7.77, 8.082, 8.129], [3.9, 7.035, 11.54], [8.948, 7.196, 10.22], [9.162, 8.438, 5.881], [3.307, 0.58, 8.009], [7.823, 6.775, 9.114], [1.197, 9.632, 13.746], [9.882, 4.242, 11.928], [0.934, 4.253, 6.103], [4.974, 9.822, 16.594], [4.21, 3.451, 8.895], [7.178, 1.498, 9.831], [9.478, 5.506, 14.414], [0.987, 9.443, 9.179], [6.486, 8.155, 13.044], [0.987, 2.714, 5.481], [4.766, 3.675, 10.433], [1.383, 4.032, 7.632], [1.86, 5.415, 5.47], [4.829, 0.07, 7.757], [1.047, 3.073, 10.15], [7.356, 3.098, 10.065], [2.594, 0.757, 6.554], [7.766, 3.491, 6.549], [6.569, 9.641, 12.388], [0.278, 0.039, 5.674], [2.464, 6.873, 5.94], [3.343, 5.591, 11.982], [0.528, 1.597, 7.863], [10.077, 7.933, 11.146], [1.073, 1.298, 6.333], [5.054, 5.033, 18.08], [2.559, 5.468, 14.511], [8.67, 4.953, 19.491], [2.312, 8.579, 23.236], [0.841, 8.582, 21.842], [2.033, 8.7, 18.029], [8.812, 8.59, 21.635], [2.314, 1.577, 23.235], [8.441, 8.44, 19.496], [10.007, 10.393, 20.049], [7.46, 6.565, 19.411], [1.166, 10.33, 23.657], [9.827, 1.341, 17.946], [2.313, 5.075, 23.233], [10.23, 3.328, 22.12], [2.222, 10.423, 19.901], [7.566, 5.081, 23.22], [3.611, 6.828, 23.606], [4.976, 6.83, 22.13], [3.181, 1.791, 19.519], [3.61, 10.328, 23.611], [7.398, 3.206, 19.748], [5.977, 8.417, 14.57], [6.894, 8.513, 18.024], [8.813, 1.58, 21.638], [6.184, 1.596, 13.417], [0.844, 5.078, 21.837], [4.974, 10.329, 22.133], [3.504, 5.254, 19.413], [9.151, 10.156, 15.241], [4.784, 9.98, 19.864], [2.083, 6.803, 19.797], [3.558, 8.583, 21.65], [9.921, 8.629, 18.125], [9.899, 6.825, 19.984], [4.626, 3.397, 19.986], [4.685, 1.546, 18.284], [6.088, 8.581, 21.837], [4.977, 3.329, 22.13], [0.511, 3.133, 18.058], [9.986, 3.198, 19.85], [6.09, 1.578, 21.843], [7.474, 10.28, 19.749], [10.231, 6.83, 22.119], [3.285, 8.543, 19.647], [8.863, 6.833, 23.588], [6.42, 10.328, 23.655], [7.565, 8.581, 23.222], [8.816, 5.082, 21.635], [6.463, 6.514, 17.58], [1.166, 3.33, 23.657], [8.861, 10.332, 23.598], [3.562, 1.576, 21.649], [7.838, 6.437, 16.172], [0.777, 10.287, 18.488], [10.176, 5.162, 18.05], [7.568, 1.578, 23.226], [10.228, 10.332, 22.123], [3.61, 3.325, 23.606], [5.961, 10.352, 18.256], [8.519, 1.485, 19.551], [6.09, 5.081, 21.836], [6.421, 3.333, 23.651], [1.168, 6.827, 23.651], [4.631, 6.966, 19.922], [8.861, 3.331, 23.591], [0.727, 6.961, 18.26], [3.562, 5.076, 21.65], [5.937, 3.204, 18.196], [0.844, 1.581, 21.841], [6.422, 6.832, 23.65], [2.438, 5.807, 17.508], [2.846, 9.392, 13.357], [3.358, 8.4, 14.94], [8.704, 4.757, 15.951], [2.868, 8.148, 12.075], [1.834, 3.546, 12.671], [10.03, 3.333, 16.286], [5.503, 2.953, 16.102], [5.9, 3.141, 14.406], [5.345, 7.304, 12.24], [10.48, 1.618, 12.067], [6.418, 4.428, 10.815], [8.906, 5.598, 12.758], [2.57, 6.655, 15.867], [2.183, 3.618, 19.235], [7.169, 4.712, 12.459], [7.913, 7.417, 13.124], [9.904, 8.412, 14.369], [1.807, 1.51, 17.94], [7.585, 4.517, 17.674], [7.236, 1.439, 17.755], [4.714, 7.161, 16.571], [8.679, 1.513, 15.949], [0.884, 7.257, 16.015]]}, "structure_after_r2SCAN": {"cell_angstrom": [10.5, 10.5, 29.0], "elements": "O O Si O Si O Si O O O O Si O Si O O Si O O O O O O Si O O O O Si O O O Si Si Si O O Si O O Si O Si O O Si Si O O Si O Si Si O Si Si O O O O O O O O O O O Si O O Si Si O O Hf Hf O O O Hf Hf O O O O Hf Hf O Hf O Hf Hf O O O O O O O Hf Hf O O O O O O O O O Hf Hf O O O Hf Hf O O Hf O Hf O O O O Hf O Hf Hf O Hf Hf O O O O O Hf O Hf O O O Ti O Ti O O O O Ti O O Ti Ti Ti O O O Eu O O O O Eu O", "tags": "00001100111011010101000000110000100001011011001110101111010001100100101011122122111212212221211121221111211112211212122221222111222112221212122111111111111111111111111", "positions_angstrom": [[2.664, 7.051, 7.56], [5.564, 3.476, 8.031], [6.219, 0.589, 7.061], [2.446, 10.055, 8.971], [2.961, 4.394, 13.041], [5.816, 0.901, 10.652], [6.163, 3.412, 6.531], [1.375, 8.033, 5.527], [8.323, 0.684, 10.634], [6.638, 6.086, 10.002], [9.638, 9.261, 11.812], [8.824, 4.387, 7.349], [7.61, 3.458, 14.787], [4.692, 8.234, 15.514], [7.292, 1.156, 8.173], [10.317, 6.817, 12.31], [5.41, 6.345, 6.037], [3.947, 7.108, 9.912], [6.736, 7.254, 5.728], [0.178, 0.081, 9.886], [0.376, 8.959, 7.779], [8.032, 5.595, 8.029], [9.531, 3.603, 8.589], [0.558, 3.048, 8.611], [3.46, 4.846, 8.61], [6.916, 9.828, 6.327], [4.389, 3.714, 13.401], [4.074, 0.064, 12.685], [0.179, 8.973, 6.18], [4.008, 6.889, 5.343], [3.392, 2.081, 8.632], [5.607, 4.732, 5.714], [0.518, 2.986, 11.695], [7.649, 8.38, 6.519], [3.836, 6.4, 8.487], [9.908, 4.815, 6.208], [5.872, 1.86, 6.064], [9.764, 0.281, 11.173], [5.21, 6.528, 7.636], [0.882, 8.122, 10.151], [5.611, 0.324, 12.197], [7.77, 8.082, 8.129], [3.792, 6.921, 11.509], [8.97, 7.111, 10.16], [9.162, 8.438, 5.881], [3.307, 0.58, 8.009], [7.8, 6.769, 9.093], [1.113, 9.54, 13.729], [9.857, 4.09, 11.895], [0.934, 4.253, 6.103], [4.724, 9.506, 16.464], [4.21, 3.451, 8.895], [7.156, 1.428, 9.824], [9.432, 5.402, 14.345], [1.002, 9.409, 9.173], [6.399, 7.947, 12.946], [0.987, 2.714, 5.481], [4.74, 3.642, 10.439], [1.383, 4.032, 7.632], [1.86, 5.415, 5.47], [4.829, 0.07, 7.757], [1.035, 2.981, 10.141], [7.351, 3.021, 10.07], [2.594, 0.757, 6.554], [7.766, 3.491, 6.549], [6.431, 9.408, 12.231], [0.278, 0.039, 5.674], [2.464, 6.873, 5.94], [3.139, 5.487, 11.856], [0.528, 1.597, 7.863], [10.092, 7.826, 11.085], [1.073, 1.298, 6.333], [4.851, 4.663, 17.837], [2.506, 5.208, 14.391], [8.457, 4.585, 19.215], [2.059, 8.194, 22.932], [0.589, 8.197, 21.538], [1.825, 8.321, 17.755], [8.559, 8.205, 21.331], [2.061, 1.192, 22.931], [8.234, 8.094, 19.218], [9.781, 10.005, 19.744], [7.262, 6.209, 19.191], [0.913, 9.945, 23.352], [9.62, 1.003, 17.68], [2.06, 4.69, 22.929], [9.977, 2.943, 21.816], [1.986, 10.047, 19.59], [7.314, 4.696, 22.916], [3.358, 6.443, 23.301], [4.723, 6.444, 21.826], [2.956, 1.41, 19.219], [3.357, 9.943, 23.306], [7.184, 2.849, 19.501], [5.905, 8.228, 14.478], [6.658, 8.167, 17.828], [8.56, 1.194, 21.334], [6.269, 1.376, 13.306], [0.592, 4.693, 21.533], [4.721, 9.944, 21.828], [3.276, 4.872, 19.138], [8.922, 9.864, 15.103], [4.538, 9.639, 19.62], [1.864, 6.453, 19.548], [3.306, 8.198, 21.346], [9.719, 8.25, 17.85], [9.687, 6.441, 19.694], [4.383, 3.024, 19.713], [4.487, 1.202, 18.028], [5.835, 8.195, 21.532], [4.724, 2.943, 21.825], [0.31, 2.743, 17.754], [9.765, 2.856, 19.551], [5.837, 1.192, 21.539], [7.273, 9.926, 19.511], [9.978, 6.444, 21.814], [3.065, 8.17, 19.361], [8.61, 6.448, 23.284], [6.167, 9.942, 23.35], [7.312, 8.196, 22.917], [8.563, 4.696, 21.331], [6.25, 6.164, 17.413], [0.913, 2.944, 23.352], [8.608, 9.947, 23.294], [3.309, 1.191, 21.345], [7.7, 6.202, 16.085], [0.558, 9.922, 18.186], [9.933, 4.824, 17.712], [7.315, 1.193, 22.921], [9.975, 9.947, 21.818], [3.357, 2.94, 23.301], [5.761, 10.019, 18.071], [8.317, 1.13, 19.27], [5.837, 4.696, 21.531], [6.168, 2.948, 23.347], [0.916, 6.442, 23.347], [4.412, 6.597, 19.615], [8.608, 2.946, 23.287], [0.52, 6.596, 18.016], [3.309, 4.69, 21.345], [5.738, 2.85, 17.974], [0.591, 1.195, 21.536], [6.169, 6.446, 23.345], [2.27, 5.473, 17.306], [2.763, 9.321, 13.302], [3.232, 8.134, 14.763], [8.629, 4.573, 15.832], [2.799, 8.079, 12.017], [1.819, 3.317, 12.619], [9.876, 2.99, 16.007], [5.455, 2.614, 15.874], [5.866, 2.963, 14.201], [5.233, 7.033, 12.255], [10.416, 1.487, 12.06], [6.4, 4.395, 10.752], [8.875, 5.459, 12.666], [2.453, 6.408, 15.714], [1.969, 3.243, 18.928], [7.148, 4.613, 12.389], [7.845, 7.244, 12.999], [9.818, 8.135, 14.301], [1.598, 1.132, 17.648], [7.378, 4.175, 17.446], [7.02, 1.093, 17.559], [4.554, 6.842, 16.361], [8.365, 1.272, 15.65], [0.734, 6.943, 15.835]]}, "run_times": ["melt and quench of 2 cells with the learned potential PET-MAD, 64 runs (167 atoms): 2,162 to 5,588 s each on 4 vCPUs (AMD EPYC, Intel Xeon).", "r²SCAN relaxation in VASP, 128 runs (167 atoms): 905 to 18,581 s each on 16 vCPUs (AMD EPYC, Intel Xeon).", "HSE06 single point in VASP, 4 runs (167 atoms): 1,545 to 2,309 s each on 16 vCPUs (AMD EPYC)."]}